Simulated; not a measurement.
{"series": "on α-cristobalite SiO₂(101) with 4.9 single silanols per nm²: first ZrCl₄ binds at O–H and loses Cl as HCl; then H₂O replaces the grafted group's Cl with OH, releasing HCl (three times); and in this step ZrL₄ binds at the grafted group's O–H and loses L as HL", "what_changes": "the ligand L", "about": "These values are gathered from the members' own records, and the series may have further members that aren't given here. A pair of members is compared in the methods that have both. The methods disagree on it if two put it in opposite orders, each by more than any stated margin, and it's otherwise too close to tell if one is within that margin. Signs are counted likewise. A percentage is null where the mean size is within the margin. Agreement between methods doesn't show that they're right.", "quantities": [{"quantity": "the barrier from the lowest earlier minimum on the surface to the saddle, in eV", "methods_and_checks": ["Plane-wave PAW DFT on slabs in VASP 6.6.1, with no zero-point terms. A learned potential proposed the structures, r²SCAN+rVV10 converged them, and any other method is a single point on those. This sort of step missed our check against measurements. Against 4 measured apparent activation energies, of silanes with silica's OH and of water with Al–CH₃, with zero-point terms added, r²SCAN+rVV10 was off by 0.27 eV on average (31% of their mean size), and too low in 2. On the same structures the error was 0.26 eV (30%) in HSE06-D3(BJ), 0.28 eV (33%) in rev-vdW-DF2, 0.48 eV (56%) in RPBE. Of 5 differences over 0.3 eV between those cases, r²SCAN+rVV10 had the right sign in 3, and was off by 0.45 eV (55%) on average. One reference was measured in supercritical CO₂, and one is our slope through two measured rates. No barrier of a metal precursor, or on a nitride, was checked. As a rough test of energies, one molecule's ligand exchanges in r²SCAN+rVV10 released this share of a whole cycle's measured heat, which includes the film's condensation: 72% for Al₂O₃. These checks, and any counts of repeated searches, are from calculations in our DFT code, another code. On our DFT code's structures for 81 cases, VASP's barriers and energies differed from that code's by a mean 0.016 eV in r²SCAN+rVV10 (1.4% of their mean size), by 0.009 eV or less in HSE06-D3(BJ) and RPBE (under 1%), and by 0.031 eV in rev-vdW-DF2 (3%). In the 38 quickest of 64 cases that were repeated whole, r²SCAN+rVV10's values differed by a median 0.013 eV (1%). But three of those searches ended with another path or site, and had values up to fourfold, or 1.5 eV, apart. RPBE has no dispersion term, so can put a state that dispersion binds, as it does a large adsorbed molecule, far too high. The methods' agreement is therefore also counted without it."], "members": [{"member": "Cl", "note": "Its own record lists a doubt. A deeper minimum, in which a bond had already parted, isn't counted. Its largest rise ends at a product far above its lowest. In such a lowest product the bridging O usually keeps an H, and the graft can gain a further bond to the surface, which the value includes.", "r²SCAN+rVV10": 1.17, "HSE06-D3(BJ)": 1.11, "rev-vdW-DF2": 1.01, "RPBE": 0.78}, {"member": "NMe₂", "note": "Its own record lists a doubt. Its largest rise ends at a product far above its lowest. In such a lowest product the bridging O usually keeps an H, and the graft can gain a further bond to the surface, which the value includes.", "r²SCAN+rVV10": 0.14, "HSE06-D3(BJ)": 0.13, "rev-vdW-DF2": 0.09, "RPBE": 0.05}], "agreement": {"margin": 0.03, "all methods but RPBE": {"on_each_member's_sign": {"agree": 2, "disagree": 0}, "on_each_pair's_order": {"agree": 1, "disagree": 0}}, "all methods": {"on_each_member's_sign": {"agree": 2, "disagree": 0}, "on_each_pair's_order": {"agree": 1, "disagree": 0}}, "HSE06-D3(BJ) against r²SCAN+rVV10": {"on_each_member's_sign": {"agree": 2, "disagree": 0}, "on_each_pair's_order": {"agree": 1, "disagree": 0}, "mean_difference": -0.035, "mean_absolute_difference_as_percent_of_the_mean_size": 5.3, "mean_absolute_difference_in_changes_between_members_as_percent_of_their_mean_size": 4.9}, "rev-vdW-DF2 against r²SCAN+rVV10": {"on_each_member's_sign": {"agree": 2, "disagree": 0}, "on_each_pair's_order": {"agree": 1, "disagree": 0}, "mean_difference": -0.105, "mean_absolute_difference_as_percent_of_the_mean_size": 16.0, "mean_absolute_difference_in_changes_between_members_as_percent_of_their_mean_size": 10.7}, "RPBE against r²SCAN+rVV10": {"on_each_member's_sign": {"agree": 2, "disagree": 0}, "on_each_pair's_order": {"agree": 1, "disagree": 0}, "mean_difference": -0.24, "mean_absolute_difference_as_percent_of_the_mean_size": 36.6, "mean_absolute_difference_in_changes_between_members_as_percent_of_their_mean_size": 29.1}}}, {"quantity": "the largest rise on the whole way from the reactants to the products, any desorption included, in eV", "methods_and_checks": ["Plane-wave PAW DFT on slabs in VASP 6.6.1, with no zero-point terms. A learned potential proposed the structures, r²SCAN+rVV10 converged them, and any other method is a single point on those. This sort of step missed our check against measurements. Against 4 measured apparent activation energies, of silanes with silica's OH and of water with Al–CH₃, with zero-point terms added, r²SCAN+rVV10 was off by 0.27 eV on average (31% of their mean size), and too low in 2. On the same structures the error was 0.26 eV (30%) in HSE06-D3(BJ), 0.28 eV (33%) in rev-vdW-DF2, 0.48 eV (56%) in RPBE. Of 5 differences over 0.3 eV between those cases, r²SCAN+rVV10 had the right sign in 3, and was off by 0.45 eV (55%) on average. One reference was measured in supercritical CO₂, and one is our slope through two measured rates. No barrier of a metal precursor, or on a nitride, was checked. As a rough test of energies, one molecule's ligand exchanges in r²SCAN+rVV10 released this share of a whole cycle's measured heat, which includes the film's condensation: 72% for Al₂O₃. These checks, and any counts of repeated searches, are from calculations in our DFT code, another code. On our DFT code's structures for 81 cases, VASP's barriers and energies differed from that code's by a mean 0.016 eV in r²SCAN+rVV10 (1.4% of their mean size), by 0.009 eV or less in HSE06-D3(BJ) and RPBE (under 1%), and by 0.031 eV in rev-vdW-DF2 (3%). In the 38 quickest of 64 cases that were repeated whole, r²SCAN+rVV10's values differed by a median 0.013 eV (1%). But three of those searches ended with another path or site, and had values up to fourfold, or 1.5 eV, apart. RPBE has no dispersion term, so can put a state that dispersion binds, as it does a large adsorbed molecule, far too high. The methods' agreement is therefore also counted without it."], "members": [{"member": "Cl", "note": "Its own record lists a doubt. A deeper minimum, in which a bond had already parted, isn't counted. Its largest rise ends at a product far above its lowest. In such a lowest product the bridging O usually keeps an H, and the graft can gain a further bond to the surface, which the value includes.", "r²SCAN+rVV10": 1.52, "HSE06-D3(BJ)": 1.4, "rev-vdW-DF2": 1.3, "RPBE": 0.78}, {"member": "NMe₂", "note": "Its own record lists a doubt. Its largest rise ends at a product far above its lowest. In such a lowest product the bridging O usually keeps an H, and the graft can gain a further bond to the surface, which the value includes.", "r²SCAN+rVV10": 1.39, "HSE06-D3(BJ)": 1.34, "rev-vdW-DF2": 1.28, "RPBE": 0.24}], "agreement": {"margin": 0.03, "all methods but RPBE": {"on_each_member's_sign": {"agree": 2, "disagree": 0}, "on_each_pair's_order": {"agree": 0, "disagree": 0, "too_close_to_tell": 1}}, "all methods": {"on_each_member's_sign": {"agree": 2, "disagree": 0}, "on_each_pair's_order": {"agree": 0, "disagree": 0, "too_close_to_tell": 1}}, "HSE06-D3(BJ) against r²SCAN+rVV10": {"on_each_member's_sign": {"agree": 2, "disagree": 0}, "on_each_pair's_order": {"agree": 1, "disagree": 0}, "mean_difference": -0.085, "mean_absolute_difference_as_percent_of_the_mean_size": 5.8, "mean_absolute_difference_in_changes_between_members_as_percent_of_their_mean_size": 53.8}, "rev-vdW-DF2 against r²SCAN+rVV10": {"on_each_member's_sign": {"agree": 2, "disagree": 0}, "on_each_pair's_order": {"agree": 0, "disagree": 0, "too_close_to_tell": 1}, "mean_difference": -0.165, "mean_absolute_difference_as_percent_of_the_mean_size": 11.3, "mean_absolute_difference_in_changes_between_members_as_percent_of_their_mean_size": 84.6}, "RPBE against r²SCAN+rVV10": {"on_each_member's_sign": {"agree": 2, "disagree": 0}, "on_each_pair's_order": {"agree": 1, "disagree": 0}, "mean_difference": -0.945, "mean_absolute_difference_as_percent_of_the_mean_size": 64.9, "mean_absolute_difference_in_changes_between_members_as_percent_of_their_mean_size": 315.4}}}, {"quantity": "the saddle's energy from the gas, in eV", "methods_and_checks": ["Plane-wave PAW DFT on slabs in VASP 6.6.1, with no zero-point terms. A learned potential proposed the structures, r²SCAN+rVV10 converged them, and any other method is a single point on those. This sort of step missed our check against measurements. Against 4 measured apparent activation energies, of silanes with silica's OH and of water with Al–CH₃, with zero-point terms added, r²SCAN+rVV10 was off by 0.27 eV on average (31% of their mean size), and too low in 2. On the same structures the error was 0.26 eV (30%) in HSE06-D3(BJ), 0.28 eV (33%) in rev-vdW-DF2, 0.48 eV (56%) in RPBE. Of 5 differences over 0.3 eV between those cases, r²SCAN+rVV10 had the right sign in 3, and was off by 0.45 eV (55%) on average. One reference was measured in supercritical CO₂, and one is our slope through two measured rates. No barrier of a metal precursor, or on a nitride, was checked. As a rough test of energies, one molecule's ligand exchanges in r²SCAN+rVV10 released this share of a whole cycle's measured heat, which includes the film's condensation: 72% for Al₂O₃. These checks, and any counts of repeated searches, are from calculations in our DFT code, another code. On our DFT code's structures for 81 cases, VASP's barriers and energies differed from that code's by a mean 0.016 eV in r²SCAN+rVV10 (1.4% of their mean size), by 0.009 eV or less in HSE06-D3(BJ) and RPBE (under 1%), and by 0.031 eV in rev-vdW-DF2 (3%). In the 38 quickest of 64 cases that were repeated whole, r²SCAN+rVV10's values differed by a median 0.013 eV (1%). But three of those searches ended with another path or site, and had values up to fourfold, or 1.5 eV, apart. RPBE has no dispersion term, so can put a state that dispersion binds, as it does a large adsorbed molecule, far too high. The methods' agreement is therefore also counted without it."], "members": [{"member": "Cl", "note": "Its own record lists a doubt. A deeper minimum, in which a bond had already parted, isn't counted. Its largest rise ends at a product far above its lowest. In such a lowest product the bridging O usually keeps an H, and the graft can gain a further bond to the surface, which the value includes.", "r²SCAN+rVV10": -0.81, "HSE06-D3(BJ)": -0.83, "rev-vdW-DF2": -0.66, "RPBE": 0.49}, {"member": "NMe₂", "note": "Its own record lists a doubt. Its largest rise ends at a product far above its lowest. In such a lowest product the bridging O usually keeps an H, and the graft can gain a further bond to the surface, which the value includes.", "r²SCAN+rVV10": -2.02, "HSE06-D3(BJ)": -1.87, "rev-vdW-DF2": -1.76, "RPBE": 0.23}], "agreement": {"margin": 0.03, "all methods but RPBE": {"on_each_member's_sign": {"agree": 2, "disagree": 0}, "on_each_pair's_order": {"agree": 1, "disagree": 0}}, "all methods": {"on_each_member's_sign": {"agree": 0, "disagree": 2}, "on_each_pair's_order": {"agree": 1, "disagree": 0}}, "HSE06-D3(BJ) against r²SCAN+rVV10": {"on_each_member's_sign": {"agree": 2, "disagree": 0}, "on_each_pair's_order": {"agree": 1, "disagree": 0}, "mean_difference": 0.065, "mean_absolute_difference_as_percent_of_the_mean_size": 6.0, "mean_absolute_difference_in_changes_between_members_as_percent_of_their_mean_size": 14.0}, "rev-vdW-DF2 against r²SCAN+rVV10": {"on_each_member's_sign": {"agree": 2, "disagree": 0}, "on_each_pair's_order": {"agree": 1, "disagree": 0}, "mean_difference": 0.205, "mean_absolute_difference_as_percent_of_the_mean_size": 14.5, "mean_absolute_difference_in_changes_between_members_as_percent_of_their_mean_size": 9.1}, "RPBE against r²SCAN+rVV10": {"on_each_member's_sign": {"agree": 0, "disagree": 2}, "on_each_pair's_order": {"agree": 1, "disagree": 0}, "mean_difference": 1.77, "mean_absolute_difference_as_percent_of_the_mean_size": 125.4, "mean_absolute_difference_in_changes_between_members_as_percent_of_their_mean_size": 78.5}}}, {"quantity": "the adsorption energy, in eV", "methods_and_checks": ["Plane-wave PAW DFT on slabs in VASP 6.6.1, with no zero-point terms. A learned potential proposed the structures, r²SCAN+rVV10 converged them, and any other method is a single point on those. This sort of step missed our check against measurements. Against 4 measured apparent activation energies, of silanes with silica's OH and of water with Al–CH₃, with zero-point terms added, r²SCAN+rVV10 was off by 0.27 eV on average (31% of their mean size), and too low in 2. On the same structures the error was 0.26 eV (30%) in HSE06-D3(BJ), 0.28 eV (33%) in rev-vdW-DF2, 0.48 eV (56%) in RPBE. Of 5 differences over 0.3 eV between those cases, r²SCAN+rVV10 had the right sign in 3, and was off by 0.45 eV (55%) on average. One reference was measured in supercritical CO₂, and one is our slope through two measured rates. No barrier of a metal precursor, or on a nitride, was checked. As a rough test of energies, one molecule's ligand exchanges in r²SCAN+rVV10 released this share of a whole cycle's measured heat, which includes the film's condensation: 72% for Al₂O₃. These checks, and any counts of repeated searches, are from calculations in our DFT code, another code. On our DFT code's structures for 81 cases, VASP's barriers and energies differed from that code's by a mean 0.016 eV in r²SCAN+rVV10 (1.4% of their mean size), by 0.009 eV or less in HSE06-D3(BJ) and RPBE (under 1%), and by 0.031 eV in rev-vdW-DF2 (3%). In the 38 quickest of 64 cases that were repeated whole, r²SCAN+rVV10's values differed by a median 0.013 eV (1%). But three of those searches ended with another path or site, and had values up to fourfold, or 1.5 eV, apart. RPBE has no dispersion term, so can put a state that dispersion binds, as it does a large adsorbed molecule, far too high. The methods' agreement is therefore also counted without it."], "members": [{"member": "Cl", "note": "Its own record lists a doubt. A deeper minimum, in which a bond had already parted, isn't counted. Its largest rise ends at a product far above its lowest. In such a lowest product the bridging O usually keeps an H, and the graft can gain a further bond to the surface, which the value includes.", "r²SCAN+rVV10": -1.97, "HSE06-D3(BJ)": -1.94, "rev-vdW-DF2": -1.67, "RPBE": -0.3}, {"member": "NMe₂", "note": "Its own record lists a doubt. Its largest rise ends at a product far above its lowest. In such a lowest product the bridging O usually keeps an H, and the graft can gain a further bond to the surface, which the value includes.", "r²SCAN+rVV10": -2.16, "HSE06-D3(BJ)": -2.0, "rev-vdW-DF2": -1.84, "RPBE": 0.19}], "agreement": {"margin": 0.03, "all methods but RPBE": {"on_each_member's_sign": {"agree": 2, "disagree": 0}, "on_each_pair's_order": {"agree": 1, "disagree": 0}}, "all methods": {"on_each_member's_sign": {"agree": 1, "disagree": 1}, "on_each_pair's_order": {"agree": 0, "disagree": 1}}, "HSE06-D3(BJ) against r²SCAN+rVV10": {"on_each_member's_sign": {"agree": 2, "disagree": 0}, "on_each_pair's_order": {"agree": 1, "disagree": 0}, "mean_difference": 0.095, "mean_absolute_difference_as_percent_of_the_mean_size": 4.6, "mean_absolute_difference_in_changes_between_members_as_percent_of_their_mean_size": 68.4}, "rev-vdW-DF2 against r²SCAN+rVV10": {"on_each_member's_sign": {"agree": 2, "disagree": 0}, "on_each_pair's_order": {"agree": 1, "disagree": 0}, "mean_difference": 0.31, "mean_absolute_difference_as_percent_of_the_mean_size": 15.0, "mean_absolute_difference_in_changes_between_members_as_percent_of_their_mean_size": 10.5}, "RPBE against r²SCAN+rVV10": {"on_each_member's_sign": {"agree": 1, "disagree": 1}, "on_each_pair's_order": {"agree": 0, "disagree": 1}, "mean_difference": 2.01, "mean_absolute_difference_as_percent_of_the_mean_size": 97.3, "mean_absolute_difference_in_changes_between_members_as_percent_of_their_mean_size": 357.9}}}, {"quantity": "the reaction energy, in eV", "methods_and_checks": ["Plane-wave PAW DFT on slabs in VASP 6.6.1, with no zero-point terms. A learned potential proposed the structures, r²SCAN+rVV10 converged them, and any other method is a single point on those. This sort of step missed our check against measurements. Against 4 measured apparent activation energies, of silanes with silica's OH and of water with Al–CH₃, with zero-point terms added, r²SCAN+rVV10 was off by 0.27 eV on average (31% of their mean size), and too low in 2. On the same structures the error was 0.26 eV (30%) in HSE06-D3(BJ), 0.28 eV (33%) in rev-vdW-DF2, 0.48 eV (56%) in RPBE. Of 5 differences over 0.3 eV between those cases, r²SCAN+rVV10 had the right sign in 3, and was off by 0.45 eV (55%) on average. One reference was measured in supercritical CO₂, and one is our slope through two measured rates. No barrier of a metal precursor, or on a nitride, was checked. As a rough test of energies, one molecule's ligand exchanges in r²SCAN+rVV10 released this share of a whole cycle's measured heat, which includes the film's condensation: 72% for Al₂O₃. These checks, and any counts of repeated searches, are from calculations in our DFT code, another code. On our DFT code's structures for 81 cases, VASP's barriers and energies differed from that code's by a mean 0.016 eV in r²SCAN+rVV10 (1.4% of their mean size), by 0.009 eV or less in HSE06-D3(BJ) and RPBE (under 1%), and by 0.031 eV in rev-vdW-DF2 (3%). In the 38 quickest of 64 cases that were repeated whole, r²SCAN+rVV10's values differed by a median 0.013 eV (1%). But three of those searches ended with another path or site, and had values up to fourfold, or 1.5 eV, apart. RPBE has no dispersion term, so can put a state that dispersion binds, as it does a large adsorbed molecule, far too high. The methods' agreement is therefore also counted without it."], "members": [{"member": "Cl", "note": "Its own record lists a doubt. A deeper minimum, in which a bond had already parted, isn't counted. Its largest rise ends at a product far above its lowest. In such a lowest product the bridging O usually keeps an H, and the graft can gain a further bond to the surface, which the value includes.", "r²SCAN+rVV10": -1.24, "HSE06-D3(BJ)": -1.34, "rev-vdW-DF2": -1.12, "RPBE": -0.44}, {"member": "NMe₂", "note": "Its own record lists a doubt. Its largest rise ends at a product far above its lowest. In such a lowest product the bridging O usually keeps an H, and the graft can gain a further bond to the surface, which the value includes.", "r²SCAN+rVV10": -2.35, "HSE06-D3(BJ)": -2.29, "rev-vdW-DF2": -2.07, "RPBE": -0.92}], "agreement": {"margin": 0.03, "all methods but RPBE": {"on_each_member's_sign": {"agree": 2, "disagree": 0}, "on_each_pair's_order": {"agree": 1, "disagree": 0}}, "all methods": {"on_each_member's_sign": {"agree": 2, "disagree": 0}, "on_each_pair's_order": {"agree": 1, "disagree": 0}}, "HSE06-D3(BJ) against r²SCAN+rVV10": {"on_each_member's_sign": {"agree": 2, "disagree": 0}, "on_each_pair's_order": {"agree": 1, "disagree": 0}, "mean_difference": -0.02, "mean_absolute_difference_as_percent_of_the_mean_size": 4.5, "mean_absolute_difference_in_changes_between_members_as_percent_of_their_mean_size": 14.4}, "rev-vdW-DF2 against r²SCAN+rVV10": {"on_each_member's_sign": {"agree": 2, "disagree": 0}, "on_each_pair's_order": {"agree": 1, "disagree": 0}, "mean_difference": 0.2, "mean_absolute_difference_as_percent_of_the_mean_size": 11.1, "mean_absolute_difference_in_changes_between_members_as_percent_of_their_mean_size": 14.4}, "RPBE against r²SCAN+rVV10": {"on_each_member's_sign": {"agree": 2, "disagree": 0}, "on_each_pair's_order": {"agree": 1, "disagree": 0}, "mean_difference": 1.12, "mean_absolute_difference_as_percent_of_the_mean_size": 62.1, "mean_absolute_difference_in_changes_between_members_as_percent_of_their_mean_size": 56.8}}}]}